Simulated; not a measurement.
{"formula": "Ag2CdGeTe3Se", "space_group": "Cm", "property": "Seebeck coefficient against doping and temperature", "of": {"carriers": "electrons"}, "method": {"name": "Boltzmann equation at a constant relaxation time, on r²SCAN's bands with spin–orbit coupling and without rVV10", "program": "The DFT code and BoltzTraP2 26.3.1", "known_error": "In our tests on six undoped semimetals at 300 K, it had the wrong sign in four, and missed the measured coefficients by 9 to 177 μV/K. In later tests with the DFT code on ScAs and WSi₂, whose bands overlap by over 1 eV, it had the right signs, and missed their small coefficients by up to 7 μV/K. In our tests on 18 doped crystals with gaps under 1 eV in r²SCAN, it missed 76 measured coefficients by 24 μV/K in the median, and nine in ten by under 100."}, "notes": ["BoltzTraP2 interpolated the bands from 409 k-points that symmetry leaves distinct, and misses further points near the edges by about 2 meV.", "The undoped values hang on the gap, and the coefficient above all on the assumption that electrons and holes have the same relaxation time.", "Each mass is that of one parabolic band with as many electrons and the same conductivity or Seebeck coefficient. Those are of the electrons alone, and count the undoped crystal's own among them.", "The values without an axis are for grains of all orientations side by side. In so low a symmetry the axes are the conductivity's principal ones, which are found anew at each doping and temperature.", "While one sign of carrier conducts, the coefficient depends on how the relaxation time changes with energy, and not on its length. The second set of values has scattering in proportion to the density of states, which in doped crystals missed measurements by more, nearly always falling short, and sometimes had the wrong sign.", "Doping only moves the Fermi level in the static crystal's bands, which is crude at 10²¹ per cm³. Phonon drag and polarons are left out, and whether the crystal can be so doped or so heated isn't calculated.", "The remaining notes are on the crystal's structure and ground state.", "The ground state's two gaps alone don't show whether spin–orbit coupling has inverted the bands.", "r²SCAN+rVV10 puts Cu's and Ag's filled d levels too high, so such a compound's gap is typically 0.6 to 1.1 eV too narrow, and can close.", "With spin–orbit coupling a gap in r²SCAN+rVV10 is usually too narrow, unless the bands are inverted, so it needn't be nearer the real one than the gap without."], "caution": "Some of these results are doubtful; see the notes after them.", "values": {"net_doping_per_cm3": [1e+18, 1e+19, 1e+20, 1e+21], "seebeck_coefficient_microvolt_per_K": {"300 K": [-195, -104, -58, null], "600 K": [-145, -190, -111, null], "900 K": [-90, -149, -157, null]}, "seebeck_coefficient_with_scattering_by_density_of_states_microvolt_per_K": {"300 K": [-133, 15, 6, null], "600 K": [-130, -52, 6, null], "900 K": [-96, -79, -7, null]}, "seebeck_coefficient_by_axis_microvolt_per_K": {"best conducting": {"300 K": [-184, -104, -59, null], "600 K": [-87, -186, -115, null], "900 K": [-29, -110, -162, null]}, "second": {"300 K": [-202, -101, -62, null], "600 K": [-208, -197, -120, null], "900 K": [-172, -204, -170, null]}, "third": {"300 K": [-203, -106, -51, null], "600 K": [-165, -188, -96, null], "900 K": [-100, -146, -133, null]}}, "conductivity_over_relaxation_time_1e18_per_ohm_m_s": {"300 K": [0.25, 1.7, 9.5, null], "600 K": [0.56, 1.5, 8.7, null], "900 K": [1.7, 2.0, 7.6, null]}, "conductivity_over_relaxation_time_by_axis_1e18_per_ohm_m_s": {"best conducting": {"300 K": [0.3, 1.9, 11, null], "600 K": [0.69, 1.6, 10, null], "900 K": [2.1, 2.4, 8.8, null]}, "second": {"300 K": [0.24, 1.7, 9.1, null], "600 K": [0.49, 1.4, 8.6, null], "900 K": [1.4, 1.8, 7.7, null]}, "third": {"300 K": [0.22, 1.6, 8.4, null], "600 K": [0.49, 1.3, 7.4, null], "900 K": [1.4, 1.7, 6.1, null]}}, "undoped_seebeck_coefficient_microvolt_per_K": {"300 K": -139, "600 K": -109, "900 K": -82}, "undoped_seebeck_coefficient_with_scattering_by_density_of_states_microvolt_per_K": {"300 K": -270, "600 K": -140, "900 K": -98}, "undoped_seebeck_coefficient_by_axis_microvolt_per_K": {"best conducting": {"300 K": -47, "600 K": -38, "900 K": -18}, "second": {"300 K": -238, "600 K": -134, "900 K": -167}, "third": {"300 K": -199, "600 K": -190, "900 K": -93}}, "undoped_conductivity_over_relaxation_time_1e18_per_ohm_m_s": {"300 K": 0.045, "600 K": 0.5, "900 K": 1.6}, "undoped_conductivity_over_relaxation_time_by_axis_1e18_per_ohm_m_s": {"best conducting": {"300 K": 0.063, "600 K": 0.64, "900 K": 2.1}, "second": {"300 K": 0.037, "600 K": 0.44, "900 K": 1.4}, "third": {"300 K": 0.036, "600 K": 0.43, "900 K": 1.4}}, "undoped_carriers_of_each_sign_per_cm3": {"300 K": 1.3e+17, "600 K": 2.4e+18, "900 K": 1.2e+19}, "fermi_level_above_the_conduction_band_bottom_eV": {"300 K": [0.02, 0.12, 0.29, null], "600 K": [0.0, 0.08, 0.26, null], "900 K": [0.01, 0.04, 0.22, null]}, "conductivity_mass_in_electron_masses": {"300 K": [0.11, 0.16, 0.3, null], "600 K": [0.18, 0.2, 0.32, null], "900 K": [0.28, 0.29, 0.38, null]}, "seebeck_mass_in_electron_masses": {"300 K": [0.096, 0.17, 0.42, null], "600 K": [0.19, 0.23, 0.44, null], "900 K": [0.33, 0.35, 0.49, null]}, "highest_power_factor_over_relaxation_time_1e10_W_per_m_K2_s": {"300 K": 3.4, "600 K": 12, "900 K": 22}, "doping_at_that_power_factor_per_cm3": {"300 K": 2e+20, "600 K": 2e+20, "900 K": 3e+20}, "seebeck_coefficient_at_that_power_factor_microvolt_per_K": {"300 K": -49, "600 K": -86, "900 K": -111}, "with_a_coefficient_of_at_least_100_microvolt_per_K": {"highest_power_factor_over_relaxation_time_1e10_W_per_m_K2_s": {"300 K": 2.0, "600 K": 11}, "doping_at_that_power_factor_per_cm3": {"300 K": 1e+19, "600 K": 1e+20}, "seebeck_coefficient_at_that_power_factor_microvolt_per_K": {"300 K": -100, "600 K": -100}}, "gap_of_these_bands_eV": 0.14}, "structure": {"cell": {"a": 8.714, "b": 8.848, "c": 7.561, "beta": 124.39}, "sites": [["Ag", "4b", 0, 0.2339, 0], ["Cd", "2a", 0.5094, 0, 0.4776], ["Ge", "2a", 0.0196, 0, 0.4802], ["Te", "2a", 0.6554, 0, 0.2217], ["Te", "4b", 0.1229, 0.234, 0.7317], ["Se", "2a", 0.1312, 0, 0.2537]], "relaxed_in": "r²SCAN+rVV10", "starting_structure": "a calculated one from the Open Quantum Materials Database"}, "ground_state": {"method": "r²SCAN+rVV10", "program": "dft", "energy_above_hull_meV_per_atom": 27, "magnetic_order": "none"}, "notes_on_the_results": {"notes": ["The undoped crystal's own electrons and holes change the coefficient by 10 μV/K or more up to 10¹⁹ per cm³ at 600 K and up to 10¹⁹ at 900 K, and the second set's often at heavier doping and lower temperature too. Those values hang on the gap, and on giving electrons and holes the same relaxation time. r²SCAN usually makes a gap too narrow. HSE06 gives these bands a gap of 0.50 eV.", "The bands have a gap of 0.14 eV, against a gap of 0.25 eV without spin–orbit coupling. A narrow gap or an overlap can change much with the method, and these results with it.", "Within 0.3 eV of their bottom, the conduction bands have minima at Γ (one valley), at the zone-boundary point k = (1, 0, −0.5) (one valley, 0.12 eV higher) and at the zone-boundary point k = (0, 1, 0) (one valley, 0.27 eV higher). Here k is in the reciprocal axes of the conventional cell. Valleys with a barrier of under 15 meV between them count as one.", "A null Seebeck coefficient at one doping is where the Fermi level would lie over 0.5 eV beyond the gap, which wasn't calculated.", "The highest power factor is sought among the dopings of 10¹⁷ to 10²¹ per cm³ that give the coefficient the carriers' own sign, and leave the Fermi level within 0.5 eV of the gap. At 300 and 600 K its coefficient is under 100 μV/K in size, so the carriers' own conduction of heat would leave a poor thermoelectric."]}, "run_times": {"this_property": ["r²SCAN single point, 2 runs (8 atoms): 9 s (36 k-points) and 26 s (180 k-points) on 4 vCPUs (AMD EPYC).", "r²SCAN single point with band energies (8 atoms, 100 k-points, bands at 147 k-points): 17 s on 16 vCPUs (AMD EPYC).", "r²SCAN single point with band energies, 2 runs (8 atoms, 100 k-points): 19 s (bands at 13 k-points) and 22 s (bands at 30 k-points) on 4 vCPUs (AMD EPYC).", "r²SCAN+SOC single point with band energies, 4 runs (8 atoms, 75 k-points): from 29 s (bands at 40 k-points) to 2.1 min (bands at 182 k-points) on 16 vCPUs (AMD EPYC), summing to 4.5 min.", "BoltzTraP2, band interpolation and Boltzmann transport (8 atoms, 8 bands, 409 irreducible k-points): 20 s on 4 vCPUs (Intel Xeon).", "BoltzTraP2, band interpolation and search for valleys (8 atoms, 8 bands, 409 irreducible k-points): 19 s on 4 vCPUs (Intel Xeon).", "Together these used 85 vCPU-minutes."]}}